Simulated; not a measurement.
{"title": "On α-AlF₃(01-12) at its sixfold site, one Al atom takes 2 N₂H₄", "sort": "ligand addition", "process": "A model of a step in thermal atomic layer etching. Materials and reagents are varied systematically, so this pair needn't be a known or workable etch.", "surface": "α-AlF₃(01-12) at its sixfold site. The reacting atom is one of the top Al atoms, chosen for its bonds to F. It starts with 6 F as neighbours, of which 1 F is terminal.", "notation": "Each energy is that of its equation's right side less the left, so it's negative where energy is released. What isn't in square brackets is a gas.", "series": [{"series": "On fluorides and fluorinated surfaces, a metal atom takes 2 N₂H₄", "what_changes": "the surface", "here": "α-AlF₃(01-12) at its sixfold site"}, {"series": "On surfaces of AlF₃, a metal atom takes 2 N₂H₄", "what_changes": "the face or the site", "here": "α-AlF₃(01-12) at its sixfold site"}, {"series": "On α-AlF₃(01-12) at its sixfold site, one Al atom takes 2 of a neutral base", "what_changes": "the ligand", "here": "N₂H₄"}, {"series": "On α-AlF₃(01-12) at its sixfold site, one Al atom takes one N₂H₄ after another", "what_changes": "their number", "here": 2}], "method": {"slab": "The slab was cut from the crystal, at r²SCAN+rVV10's lattice, as a stoichiometric and nonpolar one whose ending the learned potential PET-MAD chose. Both its sides were relaxed in r²SCAN+rVV10 before its lowest atoms were held. For this record DFT relaxed all but the 56 held atoms of the slab's 192 (Al₄₈F₁₄₄), in a periodic cell of 13.87 by 13.87 Å at 88° (1.92 nm²) that is 30 Å high.", "dft": "Plane-wave PAW DFT in our DFT code, with a cutoff of 570 eV (around which the plane waves fade out), the Γ point alone, Gaussian smearing of 0.02 eV and a dipole correction. Each gas is one molecule in a box, at the same cutoff. Structures were converged on r²SCAN+rVV10's own forces, to 0.03 eV/Å unless a doubt says otherwise, by our optimiser, in which a learned potential only chooses the next point. Each energy is then a single point with a search for lower electronic states, magnetic ones included. The values in HSE06-D3(BJ), rev-vdW-DF2, RPBE and ωB97M-V are such single points on r²SCAN+rVV10's structures, and not those methods' own minima or saddles. RPBE has no dispersion term, so can put a state that dispersion binds, as it does a large adsorbed molecule, far too high.", "search": "Each changed surface was searched with the potential PET-MAD-S 1.6, learned from r²SCAN without spin, with D3(BJ) added, in 192 to 672 relaxations from random starts, short hot dynamics, ligands placed anew and hops of anions. Only forms in which every ligand is whole and bonded to the reacting atom, and no other metal atom has moved by over 1.6 Å, were counted. Those counts include a deeper search, from new starts and with more moves of anions, for the surface with 2 N₂H₄ on its Al atom and the surface without its Al atom and 3 F. For the surface without its Al atom and 3 F, with its other metal atoms free to change sites, DFT also relaxed a form that was found from another start. The vacancy was also searched without the limit on moves. More starts were then made from these states' forms and their relatives' (with other ligands, or more or fewer, on this slab or a like one), and most were first relaxed and ranked with a second learned potential. Such a start led DFT to the given form of [the surface with 2 N₂H₄ on its Al atom] and [the surface without its Al atom and 3 F, with its other metal atoms free to change sites]. This record's counts and times leave out that ranking, and the starts that weren't kept. Molecules' shapes and spins were searched with the learned potential OrbMol-v2. DFT relaxed the lowest one or few of each, and its own lowest is given. A lower form may exist.", "crystal": "The bulk crystal is AlF₃ in the space group R-3c, relaxed in r²SCAN+rVV10, with a 5×5×5 mesh of k-points."}, "known_errors": ["This sort of step hasn't been checked against measurements on surfaces.", "A search with twice the effort and another seed led DFT to a form of one of the changed surfaces over 0.1 eV lower in 11 of 46 repeated cases (by up to 1.33 eV). Those repeats were made without any deeper search. On halides, slabs with 1.5 to 2.1 times the atoms changed 12 cases' energies by 0.076 eV on average (2.1% of their mean size), and by at most 0.22. VASP, on the same structures and where it found the same total moments, changed 26 cases' energies by 0.035 eV on average (1.3% of their mean size), and by at most 0.18. A finer k-mesh changed 24 cases' energies by 0.007 eV on average (0.2% of their mean size), and by at most 0.08.", "With two or more ligands on the atom, one search alone can miss a far lower form. ", "Molecules and crystals passed our check of the changes between like cases, against measured or tabulated enthalpies, which include the vibrations that these energies lack. r²SCAN+rVV10's mean errors, with their shares of the enthalpies' mean size, were 0.17 eV (5%) for 19 sublimations of halides, 0.10 eV (9%) for 13 gaseous dimers and adducts, 0.31 eV (33%) for 9 gas reactions that each exchange two to four F for Cl (half of it from InF₃ alone) and 0.33 eV (35%) for 4 reactions that form gaseous acetylacetonates. In the first two groups its values mostly lie above the enthalpies. On r²SCAN+rVV10's structures the four shares were 4, 8, 50 and 52% in HSE06-D3(BJ); 11, 10, 39 and 46% in rev-vdW-DF2; 43, 42, 41 and 53% in RPBE; 4, 5, 35 and 24% in ωB97M-V.", "Energies are electronic ones, extrapolated to no smearing, with no zero-point, thermal or entropy terms and no spin–orbit coupling. They hold for this slab and coverage, and the slab's size wasn't varied for this case.", "These are differences between minima. No barrier was calculated, nor any decomposition of the ligands, and each gas is the one written molecule, though some would condense or form larger ones."], "values": [{"quantity": "energy to take up the last ligand", "definition": "[the surface with 1 N₂H₄ on its Al atom] + N₂H₄ → [the surface with 2 N₂H₄ on its Al atom]", "eV": {"r²SCAN+rVV10": -0.78, "HSE06-D3(BJ)": -0.87, "rev-vdW-DF2": -0.86, "RPBE": -0.82, "ωB97M-V": -0.76}, "agreement": "The 4 methods with dispersion agree on the sign, and span 0.11 eV, or 14% of r²SCAN+rVV10's value. RPBE, without dispersion, has the same sign as r²SCAN+rVV10."}, {"quantity": "energy for the atom to leave with its ligands", "definition": "[the surface with 2 N₂H₄ on its Al atom] → [the surface without its Al atom and 3 F] + AlF₃(N₂H₄)₂", "eV": {"r²SCAN+rVV10": 6.2, "HSE06-D3(BJ)": 5.8, "rev-vdW-DF2": 5.43, "RPBE": 3.5, "ωB97M-V": 6.03}, "agreement": "The 4 methods with dispersion agree on the sign, and span 0.77 eV, or 12% of r²SCAN+rVV10's value. RPBE, without dispersion, has the same sign as r²SCAN+rVV10."}, {"quantity": "energy for the atom to leave as its plain halide", "definition": "[the starting surface] → [the surface without its Al atom and 3 F] + AlF₃", "eV": {"r²SCAN+rVV10": 5.76, "HSE06-D3(BJ)": 5.3, "rev-vdW-DF2": 4.82, "RPBE": 3.32, "ωB97M-V": 5.52}, "agreement": "The 4 methods with dispersion agree on the sign, and span 0.94 eV, or 16% of r²SCAN+rVV10's value. RPBE, without dispersion, has the same sign as r²SCAN+rVV10."}, {"quantity": "energy of the whole removal from this site", "definition": "[the starting surface] + 2 N₂H₄ → [the surface without its Al atom and 3 F] + AlF₃(N₂H₄)₂", "eV": {"r²SCAN+rVV10": 2.73, "HSE06-D3(BJ)": 2.49, "rev-vdW-DF2": 2.13, "RPBE": 1.2, "ωB97M-V": 2.67}, "agreement": "The 4 methods with dispersion agree on the sign, and span 0.60 eV, or 22% of r²SCAN+rVV10's value. RPBE, without dispersion, has the same sign as r²SCAN+rVV10."}, {"quantity": "energy of the vacancy's healing", "definition": "[the surface without its Al atom and 3 F] → [the surface without its Al atom and 3 F, with its other metal atoms free to change sites]", "eV": {"r²SCAN+rVV10": -0.78, "HSE06-D3(BJ)": -0.61, "rev-vdW-DF2": -0.77, "RPBE": -0.86, "ωB97M-V": -0.8}, "agreement": "The 4 methods with dispersion agree on the sign, and span 0.19 eV, or 24% of r²SCAN+rVV10's value. RPBE, without dispersion, has the same sign as r²SCAN+rVV10."}, {"quantity": "energy of the whole removal from the bulk crystal", "definition": "[one Al atom's share of the bulk crystal] + 2 N₂H₄ → AlF₃(N₂H₄)₂", "eV": {"r²SCAN+rVV10": 0.4, "HSE06-D3(BJ)": 0.32, "rev-vdW-DF2": 0.14, "RPBE": -0.3, "ωB97M-V": 0.41}, "agreement": "The 4 methods with dispersion agree on the sign, and span 0.27 eV, or 67% of r²SCAN+rVV10's value. RPBE, without dispersion, has the opposite sign to r²SCAN+rVV10."}], "notes": ["In the search for the surface with 1 N₂H₄ on its Al atom, the learned potential met a form 0.30 eV below its own lowest, in which a ligand was no longer bonded to the reacting atom, and which DFT didn't calculate. That form was passed over, so the state may be metastable.", "With 1 N₂H₄, 1 of the surface's own F has gone to a new site, and that state's energy includes this, on which the methods can differ much.", "In the search for the surface with 2 N₂H₄ on its Al atom, the learned potential met a form 1.46 eV below the given one, in which a ligand was no longer bonded to the reacting atom, and which DFT didn't calculate (DFT met a form 0.94 eV lower in which a ligand was no longer bonded to the reacting atom). That form was passed over, so the state may be metastable.", "With 2 N₂H₄, the Al atom has moved 2.8 Å from its site, and is already partly removed.", "The energies of leaving and removal are to the vacancy at the atom's own site. Adding the energy of healing gives them once its neighbours have moved."], "states": {"about": "All of these are r²SCAN+rVV10's, unless a key names another method. An atom's number is its place in the cell, and a bonded neighbour is any atom within about 1.3 times the sum of the covalent radii. A slab's gap and edges are those of the whole thin slab at its k-points, surface states and underside included, so they aren't the material's own. Where a molecule has no bound empty level, its LUMO is a state of its box. The dipole is the whole cell's, and is positive where its positive end is on top. Numbers differ from state to state. Positions are those of the reacting atom, its ligands and their bonded neighbours, or of the atoms around a vacancy, with the vacuum along +z.", "each": [{"state": "the starting surface", "formula": "Al₄₈F₁₄₄", "bonded_neighbours_Å": {"Al18": "F178 1.66, F65 1.84, F117 1.84, F105 1.85, F104 1.86, F61 1.90"}, "bonds_that_tie_it_to_the_surface_Å": {"Al18": [1.84, 1.84, 1.85, 1.86, 1.9]}, "bader_charges_e": {"Al18": 2.66}, "gap_eV": {"r²SCAN+rVV10": 6.76, "HSE06-D3(BJ)": 8.2}, "band_edges_from_the_vacuum_eV": {"r²SCAN+rVV10": {"highest_filled": -10.18, "lowest_empty": -3.42}, "HSE06-D3(BJ)": {"highest_filled": -11.37, "lowest_empty": -3.17}}, "dipole_e_Å": 0.0, "positions_Å": "Al18 10.82 0.39 14.92; F61 11.07 0.01 13.07; F65 12.62 0.09 15.10; F104 11.20 2.14 14.41; F105 9.06 0.62 14.42; F117 10.52 -1.41 15.13; F178 10.53 0.81 16.50"}, {"state": "the surface with 1 N₂H₄ on its Al atom", "formula": "Al₄₈N₂H₄F₁₄₄", "other_starts_relaxed_by_dft_lie_higher_by_eV": [0.37], "bonded_neighbours_Å": {"Al18": "F104 1.75, F105 1.80, F61 1.81, F65 1.84, F117 1.84, N193 2.07"}, "bonds_that_tie_it_to_the_surface_Å": {"Al18": [1.75, 1.8, 1.81, 1.84, 1.84]}, "ligands'_bonds_to_metal_atoms_Å": ["N₂H₄: N193–Al18 2.07, N194–Al17 2.12"], "rise_from_its_starting_place_Å": -0.28, "bader_charges_e": {"Al18": 2.64, "N193": -0.88, "sum over the ligands": 0.09}, "gap_eV": {"r²SCAN+rVV10": 6.55, "HSE06-D3(BJ)": 7.93}, "dipole_e_Å": 1.05}, {"state": "the surface with 2 N₂H₄ on its Al atom", "formula": "Al₄₈N₄H₈F₁₄₄", "other_starts_relaxed_by_dft_lie_higher_by_eV": [0.79, 0.87, 1.12, 1.17, 1.34, 1.34], "bonded_neighbours_Å": {"Al18": "F178 1.68, F117 1.85, F65 1.86, F184 1.92, N193 1.98, N199 2.06"}, "bonds_that_tie_it_to_the_surface_Å": {"Al18": [1.85, 1.86, 1.92]}, "ligands'_bonds_to_metal_atoms_Å": ["N₂H₄: N193–Al18 1.98", "N₂H₄: N199–Al18 2.06, N200–Al47 2.06"], "rise_from_its_starting_place_Å": 1.88, "bader_charges_e": {"Al18": 2.62, "N193": -0.94, "N199": -0.85, "sum over the ligands": 0.12}, "gap_eV": {"r²SCAN+rVV10": 5.7, "HSE06-D3(BJ)": 6.77}, "band_edges_from_the_vacuum_eV": {"r²SCAN+rVV10": {"highest_filled": -7.66, "lowest_empty": -1.96}, "HSE06-D3(BJ)": {"highest_filled": -8.52, "lowest_empty": -1.75}}, "dipole_e_Å": 1.73, "positions_Å": "Al18 12.27 -1.07 16.80; Al47 14.32 0.37 14.63; F65 12.72 -0.19 15.22; F117 11.00 -2.05 15.89; F178 12.08 -1.80 18.30; F184 13.60 -2.36 16.27; N193 10.93 0.34 17.15; N194 11.20 0.90 18.46; H195 11.00 1.11 16.48; H196 9.97 0.00 17.06; H197 10.48 1.58 18.67; H198 11.11 0.13 19.12; N199 13.78 0.15 17.48; N200 14.91 0.08 16.59; H201 13.43 1.11 17.49; H202 14.06 -0.07 18.44; H203 15.31 -0.85 16.68; H204 15.67 0.72 16.86"}, {"state": "N₂H₄", "formula": "N₂H₄", "other_starts_relaxed_by_dft_lie_higher_by_eV": [0.12], "bader_charges_e": {"N1": -0.69}}, {"state": "the surface without its Al atom and 3 F", "formula": "Al₄₇F₁₄₁", "other_starts_relaxed_by_dft_lie_higher_by_eV": [0.15, 0.2, 0.44], "bonded_neighbours_Å": {"F102": "Al17 1.64", "F60": "Al3 1.68", "F101": "Al16 1.64", "F114": "Al28 1.64", "F64": "Al46 1.64", "Al28": "F114 1.64, F96 1.77, F78 1.77, F134 1.78, F180 1.89", "Al16": "F101 1.64, F174 1.75, F99 1.76, F98 1.80, F100 1.91", "Al35": "F90 1.72, F100 1.73, F103 1.73, F145 1.81, F176 1.81"}, "gap_eV": {"r²SCAN+rVV10": 6.41, "HSE06-D3(BJ)": 7.8}, "dipole_e_Å": 0.45, "positions_Å": "Al16 10.98 3.91 14.67; Al28 10.68 -3.07 14.68; Al35 7.49 3.81 14.68; F60 11.13 -0.07 12.99; F64 13.54 -0.17 16.00; F101 11.34 2.49 15.40; F102 8.86 0.47 15.27; F114 10.93 -2.30 16.10"}, {"state": "AlF₃(N₂H₄)₂", "formula": "AlN₄H₈F₃", "bonded_neighbours_Å": {"Al1": "F4 1.69, F3 1.69, F2 1.70, N5 2.03, N11 2.06"}, "bader_charges_e": {"Al1": 2.6, "F2": -0.89, "F3": -0.89, "F4": -0.89, "N5": -0.84, "N11": -0.83}, "homo_lumo_gap_eV": {"r²SCAN+rVV10": 5.85, "HSE06-D3(BJ)": 6.43}, "positions_Å": "Al1 8.06 10.10 8.36; F2 8.03 9.86 6.67; F3 6.67 10.59 9.19; F4 9.51 9.86 9.19; N5 8.60 12.03 8.04; N6 9.88 12.17 7.32; H7 8.70 12.56 8.90; H8 7.92 12.56 7.49; H9 10.51 11.59 7.88; H10 9.73 11.62 6.48; N11 7.49 8.14 8.64; N12 7.96 7.23 7.63; H13 6.47 8.15 8.73; H14 7.87 7.83 9.53; H15 7.96 7.76 6.76; H16 7.30 6.46 7.53"}, {"state": "AlF₃", "formula": "AlF₃", "bonded_neighbours_Å": {"Al1": "F4 1.63, F3 1.63, F2 1.63"}, "bader_charges_e": {"Al1": 2.6, "F4": -0.87}}, {"state": "the surface without its Al atom and 3 F, with its other metal atoms free to change sites", "formula": "Al₄₇F₁₄₁", "other_starts_relaxed_by_dft_lie_higher_by_eV": [0.31, 0.48, 0.61, 0.78, 0.84], "bonded_neighbours_Å": {"F64": "Al46 1.63", "Al46": "F64 1.63, F144 1.77, F167 1.80, F103 1.81, F60 1.89", "F103": "Al16 1.78, Al46 1.81", "F60": "Al3 1.78, Al46 1.89", "F115": "Al28 1.64", "Al47": "F173 1.66, F157 1.76, F78 1.77, F164 1.79, F169 1.84", "Al17": "F149 1.77, F105 1.78, F104 1.82, F143 1.90, F136 1.93, F150 1.97", "Al34": "F177 1.63, F175 1.81, F162 1.82, F180 1.83, F149 1.84"}, "gap_eV": {"r²SCAN+rVV10": 6.68, "HSE06-D3(BJ)": 8.1}, "dipole_e_Å": 0.27}]}, "run_times": ["r²SCAN+rVV10 relaxation in our DFT code, with the learned potential PET-MAD choosing the steps, 21 runs (188 to 204 atoms): 61 to 662 s each on 16 vCPUs (AMD EPYC, AMD EPYC 9755, Intel Xeon).", "r²SCAN+rVV10 single point in our DFT code, with a search for lower electronic states, 21 runs (188 to 204 atoms): 74 to 312 s each on 16 vCPUs (AMD EPYC, AMD EPYC 9755, Intel Xeon, Intel Xeon 6975P-C).", "search for low forms with the learned potential PET-MAD and D3(BJ), 7 runs (188 to 204 atoms): 3,196 to 7,877 s each on 16 vCPUs (AMD EPYC).", "search for low forms with the learned potential PET-MAD and D3(BJ) (192 atoms): 3,108 s on 32 vCPUs (Intel Xeon).", "rev-vdW-DF2 single point in our DFT code, with a search for lower electronic states, 5 runs (188 to 204 atoms): 55 to 180 s each on 16 vCPUs (AMD EPYC, AMD EPYC 9755, Intel Xeon 6975P-C).", "RPBE single point in our DFT code, with a search for lower electronic states, 5 runs (188 to 204 atoms): 40 to 156 s each on 16 vCPUs (AMD EPYC, AMD EPYC 9755).", "HSE06-D3(BJ) single point in our DFT code, with a search for lower electronic states (192 atoms): 16 s on one H200.", "ωB97M-V single point in our DFT code, with a search for lower electronic states (192 atoms): 45 s on one H200.", "HSE06-D3(BJ) single point in our DFT code, with a search for lower electronic states (198 atoms): 823 s on 16 vCPUs (AMD EPYC 9755).", "a run of our DFT code that needed more memory (198 atoms): 709 s on 16 vCPUs (AMD EPYC).", "ωB97M-V single point in our DFT code, with a search for lower electronic states, 4 runs (188 to 204 atoms): 45 to 57 s each on one H100.", "HSE06-D3(BJ) single point in our DFT code, with a search for lower electronic states, 3 runs (188 to 204 atoms): 20 to 25 s each on one H100.", "search for a molecule's low forms with the learned potential OrbMol-v2, 3 runs (4 to 16 atoms): 19 to 56 s each on 8 vCPUs (AMD EPYC, Intel Xeon).", "r²SCAN+rVV10 relaxation of a molecule in our DFT code, with the learned potential OrbMol-v2 choosing the steps, 4 runs (4 to 16 atoms): 13 to 45 s each on 16 vCPUs (AMD EPYC).", "r²SCAN+rVV10 single point of a molecule in our DFT code, with a search for lower electronic states, 4 runs (4 to 16 atoms): 27 to 52 s each on 8 vCPUs (AMD EPYC).", "rev-vdW-DF2 single point of a molecule in our DFT code, with a search for lower electronic states, 3 runs (4 to 16 atoms): 18 to 68 s each on 8 vCPUs (AMD EPYC, Intel Xeon).", "RPBE single point of a molecule in our DFT code, with a search for lower electronic states, 3 runs (4 to 16 atoms): 10 to 28 s each on 8 vCPUs (AMD EPYC).", "HSE06-D3(BJ) single point of a molecule in our DFT code, with a search for lower electronic states, 2 runs (4 to 6 atoms): 20 to 21 s each on 8 vCPUs (AMD EPYC).", "ωB97M-V single point of a molecule in our DFT code, with a search for lower electronic states, 2 runs (4 to 6 atoms): 63 to 74 s each on 8 vCPUs (AMD EPYC).", "HSE06-D3(BJ) single point of a molecule in our DFT code, with a search for lower electronic states (16 atoms): 10 s on one H100.", "ωB97M-V single point of a molecule in our DFT code, with a search for lower electronic states (16 atoms): 17 s on one H100.", "r²SCAN+rVV10 single point of the bulk crystal in our DFT code, with a search for lower electronic states (8 atoms): 4 s on 16 vCPUs (AMD EPYC).", "rev-vdW-DF2 single point of the bulk crystal in our DFT code, with a search for lower electronic states (8 atoms): 4 s on 16 vCPUs (AMD EPYC).", "RPBE single point of the bulk crystal in our DFT code, with a search for lower electronic states (8 atoms): 3 s on 16 vCPUs (AMD EPYC).", "HSE06-D3(BJ) single point of the bulk crystal in our DFT code, with a search for lower electronic states (8 atoms): 42 s on 16 vCPUs (AMD EPYC).", "ωB97M-V single point of the bulk crystal in our DFT code, with a search for lower electronic states (8 atoms): 23 s on one H200."]}